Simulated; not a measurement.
{"formula": "CoNi2PtN", "space_group": "P4/mmm", "property": "band gap", "method": {"name": "HSE06, without phonons or spin–orbit coupling", "program": "dft", "known_error": "In our tests HSE06 left no gap in two magnets that are measured to have one of about 1 eV or more."}, "notes": ["The calculation keeps the crystal's symmetry, so it could miss a gap that needs orbitals or charges to order, or atoms to pair.", "Spin–orbit coupling, which is left out, can open a gap in a partly filled 4d or 5d shell.", "The remaining notes are on the crystal's structure and ground state.", "r²SCAN can give a metal moments that are too large, or that the real one lacks, and can choose the wrong order."], "caution": "Some of these results are doubtful; see the notes after them.", "values": {"band_gap_eV": 0.0}, "structure": {"cell": {"a": 3.81, "c": 3.73}, "sites": [["Co", "1a", 0, 0, 0], ["Ni", "2e", 0, 0.5, 0.5], ["Pt", "1c", 0.5, 0.5, 0], ["N", "1b", 0, 0, 0.5]], "relaxed_in": "r²SCAN", "starting_structure": "a calculated one from the Alexandria database"}, "ground_state": {"method": "r²SCAN", "program": "dft", "energy_above_hull_meV_per_atom": 53, "band_gap_eV": 0.0, "band_gap_with_spin_orbit_eV": 0.0, "magnetic_order": "ferromagnetic"}, "notes_on_the_results": {"notes": ["Neither spin has a gap at the Fermi level in HSE06.", "HSE06's state is the lower of two that were found with the d or f orbitals filled differently, by 35 meV per atom."]}, "run_times": {"this_property": ["HSE06 single point with band energies, 2 runs (5 atoms, 250 k-points, bands at 11 k-points, spin-polarised): 20 to 28 s each on 16 vCPUs (AMD EPYC).", "PBEsol+U single point (5 atoms, 54 k-points, spin-polarised): 10 s on 4 vCPUs (Intel Xeon).", "PBEsol+U search for the lowest filling of the orbitals (5 atoms, 54 k-points, spin-polarised, light settings): 1.7 min on 4 vCPUs (Intel Xeon).", "PBEsol+U single point (5 atoms, 54 k-points, spin-polarised): 11 s on 4 vCPUs (Intel Xeon).", "Together these used 21 vCPU-minutes."]}}